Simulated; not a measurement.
{"formula": "ZnGa8Al5", "space_group": "I-4", "property": "optical response and colour of a metal", "method": {"name": "r²SCAN", "program": "dft", "known_error": "In our tests on 21 metals, its reflectance near 633 nm missed the measured one by 4 percentage points in the median, but by 19 to 28 in copper, TiN and AuAl₂, and in an earlier test by 38 in VN."}, "notes": ["The spectrum is that of independent particles, without local fields or spin–orbit coupling. The free electrons' damping isn't calculated, but taken as 0.1 eV. The transitions between bands are smeared by 0.1 eV, and their lifetimes, which would smooth peaks and dips, are left out.", "A reflectance is a flat surface's at normal incidence, and the colour is that of its mirror reflection in daylight. They and ε are means over polarisations. The film is free-standing and has that mean ε, and the sunlight is AM1.5G. The sphere is far smaller than the wavelength, and a value for a range is a mean over photon energy.", "The lowest plasmon is taken as the first energy at which ε₁ rises through zero with an ε₂ under 2, or under 5 if that zero is sharp. The strongest peak of energy loss can lie far higher. Over 8 eV ε₁ often grazes zero, so the plasmon can be many eV wide, and another zero could have counted. Its energy hasn't been tested against measurement."], "caution": "The crystal's structure or ground state is in some doubt; see the notes after the results.", "structure": {"cell": {"a": 8.559, "c": 6.955}, "sites": [["Zn", "2a", 0, 0, 0], ["Ga", "8g", 0.0585, 0.1542, 0.3214], ["Ga", "8g", 0.1752, 0.3386, 0.0094], ["Al", "2c", 0, 0.5, 0.25], ["Al", "8g", 0.1512, 0.3932, 0.6271]], "relaxed_in": "r²SCAN", "starting_structure": "a calculated one from the Alexandria database"}, "values": {"unscreened_plasma_energy_of_free_electrons_eV": 5.4, "least_unscreened_plasma_energy_over_polarisations_eV": 5.29, "polarisation_of_plasmon_and_onset": "none, as they are those of the mean ε", "lowest_plasmon_eV": 14.13, "interband_onset_eV": null, "reflectance_percent": {"450 nm": 83, "550 nm": 82, "633 nm": 80, "650 nm": 80}, "permittivity_at_633_nm": {"ε1": -36, "ε2": 40}, "interband_ε2": {"0.5 eV": 247, "0.75 eV": 148, "1 eV": 111, "1.25 eV": 74, "1.5 eV": 55, "2 eV": 38, "3 eV": 13, "5 eV": 2.3}, "plasmonic_quality_−ε1/ε2_at_633_nm": 0.91, "colour_CIELAB": {"L*": 92, "a*": 0, "b*": -1, "C*": 1}, "sunlight_absorbed_by_an_opaque_piece_percent": 18, "daylight_through_a_10_nm_film_percent": 8, "width_of_hyperbolic_range_eV": 0.0, "absorption_of_a_small_sphere_in_water_um2_per_um3": {"400 to 700 nm": 4.9, "700 to 1350 nm": 1.5}, "mean_interband_ε2_from_800_to_2500_nm": 116}, "ground_state": {"method": "r²SCAN", "program": "dft", "energy_above_hull_meV_per_atom": 125, "magnetic_order": "none"}, "notes_on_the_results": {"notes": ["The free electrons' plasma energy is 5.40 eV (5.3 across c and 5.6 along c). With the transitions between bands, the lowest plasmon lies at 14.13 eV, where the mean ε₁ rises through zero and ε₂, with the free electrons' part, is 0.11.", "The mean ε₂ of the transitions between bands is already over 1 at 0.3 eV, the lowest energy that is looked at, so no onset is given. A clear window, in which it stays under 1 just above the plasmon, is looked for only where the plasmon lies under 5 eV.", "The absorption of a small sphere of it in water has no strong, clear peak between 0.5 and 5 eV, but rises to 39 μm² per μm³ by 5 eV. The sphere's plasmon needs ε₁ near −3.5 and a small ε₂.", "The remaining notes are on the crystal's structure and ground state.", "The crystal's relaxation moved far from the starting structure."]}, "run_times": {"this_property": ["r²SCAN single point with independent-particle optics (14 atoms, 256 k-points, 128-point k-mesh for the optics, 142 bands, k·p interpolation between the k-points): 3.2 min on 4 vCPUs (Intel Xeon)."]}}